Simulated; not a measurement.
{"molecule": "4-ClC6H4NH2", "what": "The cross section and rate for the ionisation of 4-chloroaniline by electrons, with its polarisability, in the gas", "formula": "C6H6ClN", "smiles": "Nc1ccc(Cl)cc1", "about": "Each species is calculated as one molecule in vacuum, in its lowest form found. Molecules are chosen to fill series, and some have never been made.", "series": ["The ions of the anilines 4-XC6H4NH2, in the gas"], "method": {"structure": "The lowest form found of the neutral, a singlet, from starts that the learned potential OrbMol-v2 proposed. It was relaxed in ωB97X-D3(BJ), in PySCF.", "cross_section": "The binary-encounter-Bethe (BEB) model of Kim and Rudd (Phys. Rev. A 50, 3954), a formula with no fitted constant, on the binding and kinetic energies of Hartree–Fock orbitals from PySCF 2.15.1. Those are in def2-TZVP. The level with the largest share (98%) of the orbital that ωB97X-D3(BJ)'s ion lacks is moved to ωB97M-V's vertical ionisation energy, as is any that lies above that, and the others keep Hartree–Fock's energies, which are often too deep. The rates depend strongly on those levels, so they're rougher than the peak. It's the total over all the ions that a collision gives, but leaves out excitation followed by autoionisation. Orbitals of like energies are listed together. Atoms beyond Ne have that basis uncontracted, and SBKJC core potentials, after Huo and Kim (Chem. Phys. Lett. 319, 576). Ionisation from those cores is left out.", "on_G₀W₀'s_levels": "The same sum, on ωB97X-D3(BJ)'s orbitals in that basis, with their binding energies from PySCF's G₀W₀ (density-fitted, by analytic continuation), and with no level moved. Each estimates a band of the photoelectron spectrum, without spin–orbit coupling, though beyond about 20 eV a real band often breaks up into satellites. Levels that DFT puts deeper than 40 eV only keep DFT's energies, and are marked so. A level's make-up is Löwdin's, in the free atoms' orbitals.", "dipole_and_polarisability": "ωB97M-V without its VV10 term, in PySCF, with all electrons in x2c-TZVPPall and diffuse functions. The polarisability is the electronic part alone, from the dipole in small static fields."}, "checks_against_measurements": ["On 13 measured peak cross sections of main-group molecules (etchants, CO2 and halides of Si, Ga, Ge and Sn), BEB on Hartree–Fock's levels is off by a mean of 1.54 Å² (20.6%), and it misses the limits that were set beforehand (20% in values, 50% in their differences, and 85% of those with the right sign). Its mean signed error is -9.8%, and its largest is 3.71 Å². Its differences between related molecules are 38% off, and 10 of the 11 that are clearly not zero have the right sign. On those 13, BEB on G₀W₀'s levels is off by 22.7%, and misses the limits too. On 7 more (alcohols, oxides of nitrogen and C2H2), which are too few to judge, the two are off by 12.5% and 20.6%, or 16.1% and 19.5% with a rough value for SiMe4.", "The rates, and the cross sections away from the peak, aren't checked.", "On 240 measured photoelectron bands up to 20 eV, of 50 small closed-shell molecules with no metal (matched in order), G₀W₀ is off by a mean of 0.24 eV (1.6%) and at most 1.0 eV, which passes the limit of 3% that was set beforehand. On 58 measured first bands of closed shells, many with heavy atoms, G₀W₀ is off by a mean of 0.15 eV (1.3%) and at most 0.5 eV, which passes the limit of 3% that was set beforehand. Radicals' aren't checked.", "On 16 measured polarisabilities (of hydrides, halides, three metallocenes and OsO4), ωB97M-V is off by a mean of 0.31 Å³ (3.6%), which passes the limit of 6% that was set beforehand, as do its trends. Its mean signed error is -2.2%, and its largest is 0.93 Å³. Its differences between related molecules are 11% off, and 23 of the 23 that are clearly not zero have the right sign."], "vertical_ionisation_energy_eV": {"ωB97M-V": 7.92, "PBE0-D3(BJ)": 7.8, "r²SCAN-D4": 7.7, "B2GP-PLYP-D3(BJ)": 7.97, "CCSD(T)": 8.04}, "Hartree–Fock_orbitals_[binding_eV,kinetic_eV,electrons]": [[8.1, 34.8, 2, "moved to the ionisation energy"], [9.6, 28.1, 2], [11.7, 31.1, 2], [12.1, 27.3, 2], [13.7, 30.0, 2], [13.8, 36.7, 2], [14.3, 36.1, 2], [15.1, 26.7, 2], [16.2, 32.5, 2], [16.6, 37.9, 4], [17.7, 33.7, 2], [19.2, 34.6, 4], [22.0, 40.0, 2], [23.1, 37.8, 2], [26.4, 41.8, 2], [27.9, 42.1, 2], [29.8, 30.4, 2], [31.9, 32.4, 2], [33.6, 46.9, 2], [306.4, 435.9, 12], [423.7, 601.8, 2]], "BEB_cross_section_Å²": {"8 eV": 0.0174, "10 eV": 0.535, "12 eV": 1.3, "15 eV": 2.96, "20 eV": 6.41, "30 eV": 11.8, "50 eV": 16.4, "70 eV": 17.4, "100 eV": 17.0, "200 eV": 13.5, "500 eV": 7.92, "1000 eV": 4.8}, "its_peak": {"eV": 74, "Å²": 17.5}, "BEB_rate_coefficient_for_Maxwellian_electrons_m³_per_s": {"kT = 2 eV": {"value": 7.2e-16, "with_the_methods'_highest_and_lowest_ionisation_energies": [6.9e-16, 7.9e-16]}, "kT = 3 eV": {"value": 4.6e-15, "with_the_methods'_highest_and_lowest_ionisation_energies": [4.4e-15, 4.8e-15]}, "kT = 5 eV": {"value": 2.5e-14, "with_the_methods'_highest_and_lowest_ionisation_energies": [2.5e-14, 2.6e-14]}, "kT = 10 eV": {"value": 1.2e-13, "with_the_methods'_highest_and_lowest_ionisation_energies": [1.2e-13, 1.2e-13]}}, "on_G₀W₀'s_levels": {"G₀W₀_levels_[binding_eV,kinetic_eV,electrons,make-up]": [[8.0, 37.9, 2, "60% C 2p, 25% N 2p"], [9.5, 30.1, 2, "98% C 2p"], [10.8, 32.4, 2, "43% Cl 3p, 30% N 2p"], [11.3, 28.1, 2, "88% Cl 3p"], [12.6, 30.5, 2, "41% C 2p, 33% Cl 3p"], [12.6, 37.1, 2, "63% C 2p, 29% H 1s"], [13.1, 37.5, 2, "55% C 2p, 27% Cl 3p"], [13.6, 26.5, 2, "77% C 2p"], [14.7, 33.3, 2, "70% C 2p, 25% H 1s"], [15.0, 36.0, 2, "57% C 2p"], [15.1, 40.2, 2, "63% C 2p"], [16.1, 35.5, 2, "29% C 2p, 22% H 1s"], [17.5, 37.0, 2, "41% N 2p, 32% C 2p"], [17.6, 32.8, 2, "45% C 2p, 22% N 2p"], [19.5, 40.5, 2, "42% C 2p, 24% C 2s"], [20.3, 38.1, 2, "51% C 2p, 26% C 2s"], [22.6, 43.2, 2, "39% C 2s, 26% C 2p"], [23.8, 42.9, 2, "59% C 2s, 28% C 2p"], [25.3, 32.5, 2, "30% Cl 3s, 29% C 2p"], [27.0, 30.9, 2, "41% C 2s, 31% Cl 3s"], [28.8, 47.6, 2, "40% N 2s, 31% C 2s"], [280.2, 435.4, 12, "99% C 1s", "DFT's"], [392.5, 601.3, 2, "100% N 1s", "DFT's"]], "BEB_cross_section_Å²": {"8 eV": 0.00133, "10 eV": 0.495, "12 eV": 1.41, "15 eV": 3.53, "20 eV": 7.72, "30 eV": 13.8, "50 eV": 18.8, "70 eV": 19.8, "100 eV": 19.1, "200 eV": 15.1, "500 eV": 8.77, "1000 eV": 5.3}, "its_peak": {"eV": 72, "Å²": 19.8}, "BEB_rate_coefficient_for_Maxwellian_electrons_m³_per_s": {"kT = 2 eV": 7.8e-16, "kT = 3 eV": 5.2e-15, "kT = 5 eV": 3e-14, "kT = 10 eV": 1.4e-13}, "agreement": "Its first level, at 7.99 eV, is 1% above ωB97M-V's vertical ionisation energy. Its peak is 13% above that on Hartree–Fock's levels, and its rate at kT = 3 eV is 14% above theirs."}, "in_ωB97M-V": {"dipole_moment_D": 3.2, "mean_polarisability_Å³": 14.4}, "atoms_in_ωB97X-D3(BJ)_Å": "N 0.000 0.000 0.000; C 1.393 -0.004 -0.098; C 2.104 -1.214 -0.154; C 3.488 -1.220 -0.306; C 4.183 -0.015 -0.404; Cl 5.908 -0.021 -0.595; C 3.493 1.196 -0.347; C 2.108 1.200 -0.197; H -0.409 -0.830 0.400; H -0.406 0.845 0.370; H 1.564 -2.162 -0.083; H 4.035 -2.165 -0.349; H 4.043 2.137 -0.422; H 1.571 2.152 -0.160", "run_times": ["ωB97X-D3(BJ) relaxations of a neutral species, with its vibrations, and its single points in four functionals and with spin–orbit coupling, and its ions at that structure, its Hartree–Fock orbitals and its dipole in small fields, in PySCF (14 atoms): 521 s on 8 vCPUs (AMD EPYC).", "ωB97X-D3(BJ) single points of a neutral and its cation, with the neutral's Hartree–Fock orbitals and G0W0 levels, in PySCF (14 atoms): 120 s on 8 vCPUs (AMD EPYC)."]}